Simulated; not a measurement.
{"formula": "YRu4Sn6", "space_group": "I-42m", "property": "Mössbauer parameters", "of": {"nucleus": "99Ru"}, "method": {"name": "r²SCAN", "program": "dft", "known_error": "In our tests its isomer shifts missed 11 measured ones by 0.06 mm/s on average, of a range of 1.9."}, "notes": ["The parameters are for atoms at rest. Velocities are for the γ ray of 89.4 keV. The coupling is eQVzz, for the excited level's tabulated quadrupole moment Q of +231 mb (Stone, IAEA, INDC(NDS)-0833, 2021).", "The isomer shift is against Ru metal, from the density at the nucleus by a straight line that is fitted to the measured shifts of 11 sites. Four of those are complex ions, which we calculated in salts of our own choice. We haven't compared this nucleus's calculated couplings with measured ones.", "Spin–orbit coupling is left out, which can move the gradients at and beside Sn. In our tests it moved some heavy elements' by next to nothing, and Bi's in Bi₂Se₃ by over half."], "structure": {"cell": {"a": 6.866, "c": 9.802}, "sites": [["Y", "2a", 0, 0, 0], ["Ru", "8i", 0.1743, 0.1743, 0.4227], ["Sn", "4c", 0, 0.5, 0], ["Sn", "8i", 0.1743, 0.1743, 0.7063]], "relaxed_in": "r²SCAN", "starting_structure": "a calculated one from the Materials Project"}, "values": {"sites": {"Ru": {"isomer_shift_mm_per_s": -0.5, "quadrupole_coupling_mm_per_s": 0.42, "Vzz_1e21_V_per_m2": 5.45, "asymmetry": 0.23, "Vzz_axis": "at 89° to its shortest bond (to Sn)"}}}, "ground_state": {"method": "r²SCAN", "program": "dft", "energy_above_hull_meV_per_atom": 0, "magnetic_order": "none"}, "notes_on_the_results": {"notes": ["By Löwdin's projections, Ru's d orbitals hold 7.61 electrons, and dxy + dx²−y² − (dxz + dyz)/2 − dz² is −0.06, with z along the axis of Vzz. These counts move charge from anions to cations, so they compare only between sites with like neighbours, and to about 0.03 electron. A positive imbalance makes Vzz more positive, but uneven p orbitals, which aren't counted, often outweigh it."]}, "run_times": {"this_property": ["r²SCAN single point with electric field gradients (11 atoms, 800 k-points): 13 s on 16 vCPUs (AMD EPYC).", "r²SCAN single point with electric field gradients (11 atoms, 7×7×7 k-mesh): 24 s on 4 vCPUs (AMD EPYC).", "r²SCAN single point (11 atoms, 7×7×7 k-mesh): 36 s on 4 vCPUs (AMD EPYC).", "Together these used 7.5 vCPU-minutes."]}}